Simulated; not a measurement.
{"formula": "CsInP2S7", "space_group": "C2", "property": "band gap", "method": {"name": "HSE06, without phonons or spin–orbit coupling, but for the values that name the coupling", "program": "dft", "known_error": "In our tests on 150 semiconductors to which it gave 1 to 4 eV, HSE06 missed the measured gap by 0.3 eV on average, and was up to about 1 eV too narrow in ionic ones."}, "notes": ["HSE06's band edges were sought on its k-mesh, at points where the ground state's bands lie at or near their edges, and where its own levels pointed to a narrower gap. So a place that symmetry doesn't fix is usually taken from those bands, and is only rough.", "Coordinates of k are in the reciprocal axes of the conventional cell."], "values": {"band_gap_eV": 3.14, "gap_type": "indirect, but nearly direct", "valence_top_at": "Γ", "conduction_bottom_at": "near k = (0.19, 0, −0.24)", "least_direct_gap_eV": 3.16, "least_direct_gap_at": "near k = (0.19, 0, −0.24)", "band_gap_with_spin_orbit_eV": 3.14}, "structure": {"cell": {"a": 8.836, "b": 9.897, "c": 6.597, "beta": 97.85}, "sites": [["Cs", "2a", 0, 0, 0], ["In", "2b", 0, 0.6021, 0.5], ["P", "4c", 0.195, 0.2579, 0.5875], ["S", "2b", 0, 0.1298, 0.5], ["S", "4c", 0.1332, 0.4193, 0.7453], ["S", "4c", 0.1707, 0.6398, 0.2106], ["S", "4c", 0.2015, 0.7879, 0.6627]], "relaxed_in": "r²SCAN+rVV10", "starting_structure": "a calculated one from the Open Quantum Materials Database"}, "ground_state": {"method": "r²SCAN+rVV10", "program": "dft", "energy_above_hull_meV_per_atom": 0, "band_gap_eV": 2.44, "magnetic_order": "none"}, "notes_on_the_results": {"notes": ["At their nearest, the two edges' k-points lie 0.25 Å⁻¹ apart.", "Spin–orbit coupling doesn't change the gap in r²SCAN on this structure, and so is taken not to change HSE06's."]}, "run_times": {"this_property": ["HSE06 single point with band energies (11 atoms, 36 k-points, bands at 6 k-points): 22 s on 16 vCPUs (AMD EPYC).", "r²SCAN single point, 2 runs (11 atoms): 13 s (36 k-points) and 26 s (150 k-points) on 4 vCPUs.", "r²SCAN single point with band energies (11 atoms, 36 k-points, bands at 90 k-points): 10 s on 16 vCPUs (AMD EPYC).", "r²SCAN single point with band energies, 2 runs (11 atoms, 36 k-points): 9 s (bands at 18 k-points) and 17 s (bands at 22 k-points) on 4 vCPUs (AMD EPYC).", "r²SCAN+SOC single point with band energies (11 atoms, 36 k-points, with a search for the band edges over many further k-points): 28 s on 16 vCPUs (AMD EPYC).", "Together these used 20 vCPU-minutes.", "Of these, the runs added for a study of the band edges with spin–orbit coupling (methods run: r²SCAN, r²SCAN+SOC) used 14 vCPU-minutes.", "A calculation may also rest on runs that weren't added for it."]}}